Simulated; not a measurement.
{"what": "The least recoil energy that knocks HfF₄ off a surface, as in sputtering and in the ion step of plasma atomic layer etching", "surface": "fluorinated monoclinic HfO₂(001), with 7.6 bridging F per nm², then modified (O replaced by 2 F: 1 in the cell, or 0.9 per nm²)", "kick": "It's given to the group HfF₄, led by its Hf, with ligands that it shared with its neighbours, along the outward normal. All its atoms get the same velocity, whereas a real collision usually hits one. Of a recoil of the Hf alone, only 70% would be the motion of the group as a whole, so its threshold could be quite different.", "series": "Other records change the material, its ending, the modifier, its coverage, the kicked atoms or the angle.", "method": "Born–Oppenheimer molecular dynamics in plane-wave PAW DFT, with r²SCAN in VASP, a cutoff of 400 eV and no dipole correction. So these trajectories have PREC = Accurate, a tolerance of 2e-6 eV for the electrons, and steps at most two thirds as long. The cell has Γ alone, Gaussian smearing of 0.08 eV, whose free energy it follows, and the PAW files F, Hf_pv and O.", "search": "The kicked atoms are given one common velocity, and the rest start still, at 0 K. Velocity Verlet moves them on VASP's forces, with no thermostat and a time step that keeps each move under about 0.1 Å. As bonds stretch, the electrons are solved again from spin-polarised starts, and a lower state is taken. A trial near the threshold then goes back to about where that state became the lower. The energy that it still gains is added to the outward motion of the kicked atoms and their ligands. A trial ends once the leading atom has turned back, or has come clear, with whatever it carries, by 2.5 Å more than the covalent radii's sum and at least 4 Å, or by 0.8 Å less once it's over the whole slab and pulled by under 0.2 eV/Å. One that does neither in 1.6 ps or 1,050 steps, or that nears the slab's next image, counts as not leaving. One that is clear counts as leaving if it has energy to spare. That is its kinetic energy along the normal, less the binding that remains and the numerical drift of the total energy, of which a hot molecule, or one with atoms that weren't kicked, is charged only its rise's share. The binding comes from the slab and the fragment calculated apart, each neutral and as it stands. Kicks are tried until one that takes it off and one that doesn't lie within 6%. That assumes that a stronger kick never does less, which can fail where the atom runs into others or can take them with it. Where that seemed likely, a weaker kick was tried too.", "limits": "This is one site and one direction, and counts only the first flight. What leaves is taken to be neutral, and the electrons stay in their lowest state that was found. Their total spin is free to change, which a real flight may be too quick for, and would then cost more. There are no vibrations, which would spread the threshold, and no spin–orbit coupling, which would lower it for a heavy open-shell atom. It isn't the ion energy at which sputtering begins, since an ion passes on only part of its energy, and that has to be turned outwards.", "check_against_measurements": "Three thresholds in r²SCAN were checked against electron-beam damage. A threshold's largest part is the energy to free an atom, which was checked by 24 elements' cohesive energies, without zero-point or spin–orbit terms. In r²SCAN those are a mean of 0.36 eV (6%) off, and the differences between elements 0.51 eV (25%), of which 94% have the right sign. The three thresholds meet the marks that were set beforehand, and those differences miss theirs, of 20%. Neither check has a surface of this sort, so it's unchecked.", "slab": "Hf₃₂F₁₈O₅₅, over 106 Å². The slab was cut from the bulk crystal, with 4 trilayers, of which the lowest is held. Water was split on it, at places that were sought with the learned potential PET-MAD and ranked in r²SCAN+rVV10, and each OH was then replaced by F. Its back has the same ending, which is held too. Of the surface before its modification: A form in which half of the F have changed places with O is lower by about 0.01 eV for each F. The modified layer is the lowest, in r²SCAN+rVV10 in our DFT code, of those that learned potentials proposed after 5,707 trial structures. A plasma leaves a layer that is less ordered, and often thicker. A search found a rearranged form of the unmodified surface that r²SCAN+rVV10 puts 0.20 eV a cell lower, which wasn't used. Its lattice is r²SCAN+rVV10's, from our DFT code. Its free atoms were relaxed in r²SCAN in VASP, to a largest force of 0.04 eV/Å.", "threshold_in_r²SCAN": {"eV": 12.1, "between_eV": [11.79, 12.44], "found": "as the middle of those two kicks, to within 2.7%", "the_Hf_leaves_just_above_it_as": "HfF₄", "ratio_to_the_frozen_removal_energy": 1.06}, "the_kicked_atoms": {"about": "In r²SCAN, before the kick. Bonds are judged by distance, up to 1.25 times the covalent radii's sum, but none is counted between a compound's cations, and only one for an H on a non-metal. Bader's charges scatter by about 0.1 e between like atoms.", "kicked_mass_Da": 254.5, "depth_of_the_Hf_under_the_highest_atom_Å": 1.7, "bonds_to_the_rest_Å": {"Hf–O": [2.04, 2.25, 2.27], "F–Hf": [2.05, 2.07, 2.09]}, "bonds_within_the_group_Å": {"Hf–F": [1.9, 2.08, 2.09, 2.09]}, "Bader_charges_e": {"the_kicked_Hf": 2.74, "the_whole_group": -0.13, "mean_of_the_atoms_that_hold_it": {"Hf": 2.68, "O": -1.32}}, "the_slab's_gap_on_these_k_points_eV": 4.77}, "frozen_removal_energy": {"about": "The energy to take the kicked atoms far away with every atom frozen, theirs and the slab's, as single points on the r²SCAN structure. The slab and the free atoms are each neutral, and each the lowest that a few starting spins led to. The other methods start from r²SCAN's electronic states, and only rVV10 has long-range dispersion. Nothing relaxes, so it's more than a desorption energy.", "eV": {"r²SCAN": 11.44, "r²SCAN+rVV10": 12.03, "PBEsol": 10.69, "RPBE": 8.46, "HSE06": 11.05}, "the_methods": "agree that it costs energy", "spread_eV": 3.56, "spread_%_of_r²SCAN's": 31.2, "moments_in_r²SCAN_μB": {"free HfF₄": 0, "the slab that is left": 0.0}}, "trials_in_r²SCAN": [{"kick_eV": 11.79, "outcome": "the Hf turned back", "after_fs": 334, "steps_calculated": 182, "highest_rise_of_the_group's_centre_Å": 3.05, "drift_of_the_total_energy_%_of_the_kick": 0.1}, {"kick_eV": 12.44, "outcome": "HfF₄ leaves", "after_fs": 319, "steps_calculated": 180, "highest_rise_of_the_group's_centre_Å": 4.19, "kinetic_energy_along_the_normal_eV": 0.51, "binding_that_remains_eV": 0.11, "spare_eV": 0.41, "drift_of_the_total_energy_%_of_the_kick": 0.0}], "the_slowest_flight_that_left": {"about": "In r²SCAN, after the kick of 12.44 eV. The rise, the kinetic energy and the pull are along the normal, for the centre of mass of the kicked atoms with any ligands that hung on them, less any that have broken away. Their moment is that within the PAW spheres, which hold only part of it.", "columns": ["fs", "rise_Å", "kinetic_energy_eV", "the_cell's_potential_energy_eV", "pull_back_eV_per_Å", "moment_μB"], "rows": [[18.62, 0.55, 10.1, 1.85, 6.1, 0.0], [36.2, 1.0, 7.51, 3.17, 5.13, 0.0], [59.64, 1.51, 5.17, 4.54, 4.14, 0.0], [87.33, 2.0, 3.34, 6.82, 3.1, 0.0], [123.41, 2.52, 2.22, 7.85, 1.35, 0.0], [164.86, 3.02, 1.55, 8.27, 1.84, 0.0], [219.15, 3.51, 0.82, 9.15, 0.96, 0.0], [289.87, 4.01, 0.54, 8.83, 0.23, 0.0]], "hardest_pull_eV_per_Å": 6.1, "at_a_rise_of_Å": 0.55, "as_HfF₄_comes_clear": {"angle_from_the_normal_deg": 35, "kinetic_energy_of_its_sideways_motion_eV": 0.24, "kinetic_energy_of_its_rotation_and_vibration_eV": 1.54, "kinetic_energy_of_the_slab_eV": 1.26, "largest_move_of_an_atom_of_the_slab_Å": 1.47}}, "tests_of_the_method": {"The frozen removal energy in r²SCAN on a shifted 2×2 mesh": {"eV": 11.43, "difference_eV": -0.01, "difference_%": -0.1}}, "structure": {"about": "In Å, with atoms counted from 0.", "cell": [[10.179, 0.0, 0.0], [0.0, 10.368, 0.0], [0.0, 0.0, 25.2]], "symbols": ["F", "F", "F", "F", "O", "O", "O", "O", "F", "F", "F", "F", "Hf", "Hf", "Hf", "Hf", "Hf", "Hf", "Hf", "Hf", "O", "O", "O", "O", "O", "O", "O", "O", "O", "O", "O", "O", "O", "O", "O", "O", "Hf", "Hf", "Hf", "Hf", "Hf", "Hf", "Hf", "Hf", "O", "O", "O", "O", "O", "O", "O", "O", "O", "O", "O", "O", "O", "O", "O", "O", "Hf", "Hf", "Hf", "Hf", "Hf", "Hf", "Hf", "Hf", "O", "O", "O", "O", "O", "O", "O", "O", "O", "O", "O", "O", "O", "O", "O", "O", "Hf", "Hf", "Hf", "Hf", "Hf", "Hf", "Hf", "Hf", "F", "F", "F", "O", "O", "F", "F", "F", "F", "O", "F", "F", "F"], "positions": [[4.031, 1.17, 2.0], [4.032, 6.354, 2.0], [9.121, 1.17, 2.0], [9.121, 6.354, 2.0], [4.256, 8.927, 2.235], [9.346, 8.927, 2.235], [4.256, 3.742, 2.235], [9.346, 3.743, 2.235], [6.488, 6.151, 2.609], [6.487, 0.966, 2.609], [1.398, 0.966, 2.609], [1.398, 6.151, 2.609], [8.123, 10.096, 3.149], [8.124, 4.912, 3.149], [3.034, 10.096, 3.149], [3.034, 4.912, 3.149], [0.0, 7.572, 3.374], [0.001, 2.387, 3.374], [5.09, 7.572, 3.374], [5.09, 2.387, 3.374], [6.765, 3.53, 3.748], [1.676, 8.714, 3.748], [1.676, 3.53, 3.748], [6.765, 8.714, 3.748], [8.695, 6.424, 4.466], [3.606, 1.24, 4.466], [8.695, 1.24, 4.466], [3.606, 6.424, 4.466], [9.116, 9.08, 4.768], [4.037, 9.073, 4.757], [9.122, 3.893, 4.759], [4.03, 3.895, 4.76], [5.929, 6.797, 5.269], [5.941, 1.606, 5.262], [0.848, 6.791, 5.263], [0.842, 1.61, 5.268], [2.455, 2.778, 5.648], [2.461, 7.958, 5.651], [7.55, 2.779, 5.656], [7.537, 7.968, 5.656], [9.797, 5.411, 6.106], [9.789, 0.231, 6.111], [4.699, 5.411, 6.108], [4.735, 0.211, 6.106], [1.267, 4.228, 6.434], [6.361, 4.234, 6.417], [1.268, 9.411, 6.422], [6.381, 9.409, 6.454], [8.222, 6.518, 7.047], [8.224, 1.328, 7.065], [3.133, 6.509, 7.052], [3.146, 1.314, 7.037], [3.594, 3.839, 7.32], [3.619, 9.022, 7.313], [8.701, 3.841, 7.319], [8.711, 9.037, 7.354], [0.386, 0.934, 7.943], [5.487, 0.925, 7.94], [5.474, 6.122, 7.948], [0.373, 6.122, 7.946], [2.03, 4.946, 8.272], [2.053, 10.13, 8.234], [7.151, 4.952, 8.242], [7.172, 10.145, 8.335], [9.345, 7.588, 8.723], [9.36, 2.375, 8.746], [4.306, 7.583, 8.727], [4.266, 2.362, 8.681], [0.859, 8.683, 9.068], [0.822, 3.553, 9.104], [5.932, 8.738, 9.11], [5.901, 3.535, 9.033], [2.708, 6.455, 9.654], [7.8, 6.463, 9.622], [2.68, 1.269, 9.606], [7.822, 1.266, 9.692], [3.158, 9.126, 9.86], [8.205, 3.96, 9.868], [3.182, 3.907, 9.897], [8.291, 9.089, 9.961], [5.034, 1.637, 10.571], [10.141, 1.681, 10.622], [10.194, 6.788, 10.648], [5.028, 6.889, 10.644], [6.758, 7.973, 11.001], [6.607, 2.92, 10.921], [1.661, 7.951, 10.853], [1.64, 2.776, 10.999], [3.699, 0.271, 11.214], [3.873, 5.302, 11.222], [8.878, 0.305, 11.452], [8.789, 5.431, 11.237], [0.282, 4.233, 11.715], [5.318, 9.411, 11.723], [0.297, 9.336, 11.56], [7.591, 6.615, 12.152], [2.526, 1.467, 12.147], [7.702, 9.228, 12.384], [7.944, 3.857, 12.31], [2.677, 9.11, 12.278], [2.655, 4.1, 12.354], [5.418, 4.26, 11.68], [7.238, 1.399, 12.148], [9.545, 0.804, 13.154], [2.562, 6.616, 12.195]], "held_atoms": [0, 1, 2, 3, 4, 5, 6, 7, 8, 9, 10, 11, 12, 13, 14, 15, 16, 17, 18, 19, 20, 21, 22, 23, 24, 25, 26, 27], "kicked_atoms": [90, 103, 97, 94, 102], "direction_of_the_kick": [0, 0, 1], "moves_of_over_0.2_Å_by_the_end_of_the_trial_at_12.44_eV": {"O 44": [-0.11, -0.16, 0.23], "O 52": [-0.1, -0.07, 0.17], "O 59": [-0.06, -0.13, 0.17], "Hf 60": [-0.13, -0.25, 0.31], "O 69": [-0.07, -0.16, 0.51], "O 74": [0.17, -0.23, 0.02], "O 78": [0.06, -0.09, 0.24], "O 79": [-0.14, -0.15, 0.0], "O 80": [0.19, -0.19, 0.02], "O 81": [0.0, 0.28, 1.44], "O 83": [0.01, -0.17, -0.14], "Hf 84": [-0.08, -0.13, -0.21], "Hf 85": [0.15, -0.13, -0.13], "Hf 87": [-0.17, 0.12, 0.79], "Hf 89": [0.22, -0.19, 0.18], "Hf 90": [0.13, 0.78, 4.47], "F 92": [0.12, 0.5, 0.48], "F 94": [0.13, 1.29, 3.51], "O 96": [0.38, 0.07, 0.1], "F 97": [0.7, 1.87, 5.41], "F 99": [-0.44, 0.14, -0.14], "F 100": [0.27, 0.13, 0.47], "O 101": [0.18, -0.21, 0.13], "F 102": [0.85, -0.86, 2.28], "F 103": [-0.15, 2.15, 2.93], "F 104": [0.29, 0.12, 0.01]}}, "run_times": ["r²SCAN relaxation in VASP (105 atoms): 507 s on 32 vCPUs (AMD EPYC).", "single point in VASP (r²SCAN), 5 runs (100 to 105 atoms): 104 to 865 s each on 32 vCPUs (AMD EPYC, Intel Xeon).", "single points of a free atom or molecule in VASP, in several spin states (r²SCAN), 2 runs (5 atoms): 326 to 941 s each on 16 vCPUs (AMD EPYC).", "a leg of a r²SCAN trajectory in VASP, 16 runs (105 atoms): 589 to 5,419 s each on 32 vCPUs (AMD EPYC, Intel Xeon).", "single points in VASP (r²SCAN, r²SCAN+rVV10, PBEsol, RPBE), 2 runs (100 to 105 atoms): 189 to 201 s each on 32 vCPUs (AMD EPYC, Intel Xeon).", "single points of a free atom or molecule in VASP, in several spin states (r²SCAN, r²SCAN+rVV10, PBEsol, RPBE) (5 atoms): 266 s on 16 vCPUs (AMD EPYC).", "r²SCAN single point in VASP, with Bader's charges by critic2 (105 atoms): 126 s on 32 vCPUs (AMD EPYC).", "single points in VASP (r²SCAN, HSE06), 2 runs (100 to 105 atoms): 634 to 954 s each on 32 vCPUs (AMD EPYC).", "single points of a free atom or molecule in VASP, in several spin states (r²SCAN, HSE06) (5 atoms): 378 s on 16 vCPUs (Intel Xeon)."]}